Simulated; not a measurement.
{"material": "amorphous SiO₂/largely crystalline HfO₂ with an oxide layer of 75% Sn and 25% Mo", "family": "dipole layers between amorphous silica and largely crystalline hafnia", "design": {"dopant": "Sn", "codopant": "Mo", "share": 25}, "added_cations_1e14_per_cm2": {"Mo": 1.81, "Sn": 5.44}, "method": "Learned potentials made this structure. NEP89 quenched the two films, and PET-MAD relaxed them, and then, with every mass set to 25 u, melted the middle of the stack at 5000 K, held it at 3200 K for 4.5 ps, cooled it to 1400 K in 9 ps and then to 100 K, and relaxed it. r²SCAN at 500 eV (PAW, Γ point, dipole correction) then relaxed it for up to 12 steps, towards 0.12 eV/Å. Atoms tagged 0 stayed where the potentials put them, and those tagged 2 moved as one body. The undoped stacks' and crystalline oxides' values were calculated beforehand in the DFT code, with the same PAW files. A threshold shift is the vacuum step of a blank, which is the same stack with a layer of HfO₂, less this stack's.", "check_against_measurements": "This method missed its check: for six elements, differences between mean shifts were 0.32 V off, where 0.25 was allowed and predicting no change gives 0.44. That supports a large change's direction, and not its size. The other quantities are unchecked. No measured shift was compared for Mo. No measured shift was compared for Sn.", "limits": "There is no silicon channel, gate metal or fixed charge, and the layer was put at the interface by hand. The potentials have no explicit long-range electrostatics. PET-MAD's energies favour large dipoles more than r²SCAN's do, so it probably exaggerates differences between layers. The slab's free faces can set its gap. The melt's height is fixed by an assumed volume for each oxide, which the added thickness mostly repeats.", "note": "This is one small glass. Its step scatters from glass to glass by 0.6 to 1.2 V, depending on the layer, so only the mean of many is a prediction. A state's shares are as the DFT code divides it among the atoms, and another division would give other shares.", "zero_of_the_shifts": "The blank only adds HfO₂ to HfO₂, which should shift nothing, yet its vacuum step lies 0.26 ± 0.05 V from that of the stack with no layer, for an unknown cause. So the zero of these shifts is unsure by about that much, and those from the blank were mostly more negative than the measured ones. This layer's mean shift is negative from the blank and positive from the stack with no layer, so the calculation doesn't show which way it moves a threshold.", "threshold_shift_of_all_cells_V": {"mean": -0.128, "standard_error": 0.074, "cells": 120, "mean_from_the_stack_with_no_layer": 0.146}, "r2SCAN": {"vacuum_step_hafnia_less_silica_eV": -1.632, "slab_gap_eV": 3.389, "highest_filled_state_shares": {"O": 0.96, "Si": 0.0, "Hf": 0.04, "Sn": 0.0, "Mo": 0.0}, "lowest_empty_state_shares": {"O": 0.56, "Si": 0.01, "Hf": 0.04, "Sn": 0.33, "Mo": 0.07}, "threshold_shift_V": 0.625, "largest_force_left_eV_per_angstrom": 0.207, "dopants": {"Mo": {"effective_coordination_number": 3.84, "oxygen_bond_angstrom": 1.761, "share_of_its_oxygens_on_Si": 0.0, "share_of_its_oxygens_on_Hf": 0.62}, "Sn": {"effective_coordination_number": 5.21, "oxygen_bond_angstrom": 2.021, "share_of_its_oxygens_on_Si": 0.08, "share_of_its_oxygens_on_Hf": 0.76}}, "Si_O_Si_bridges": 47, "oxygens_on_one_Si": 2, "O_O_bonds": 0}, "structure_from_the_learned_potentials": {"cell_angstrom": [10.5, 10.5, 30.0], "elements": "O Si O Si O O O O O O Si O Si O O O O Si O Si O O O Si O O Si O O O O Si Si Si O O Si O Si O O O O O O O Si Si Si O Si O Si Si O Si O O O O Si O Si Si O O O O O O Si O O Hf O O Hf Hf Hf Hf O Hf O O Hf O Hf Hf Hf Hf O Hf O O O Hf O O Hf Hf O O O O O O O O O O O Hf Hf O O O O O Hf O Hf Hf O Hf Hf O O O Hf O O O O O O O Hf O O O O O O O Sn Sn O O O O O O Mo O O Mo Sn Sn O O O Sn O O O O Sn O O O", "tags": "01110011101001001010010001100110000011100011000111010000011110111111101121121222211212222111122112211222212212121121222121121112222112111112121111111111111111111111111111", "positions_angstrom": [[3.092, 1.121, 7.713], [0.274, 8.689, 11.506], [5.38, 5.851, 9.852], [5.768, 9.11, 10.904], [2.183, 6.984, 5.922], [3.866, 6.94, 7.962], [1.725, 2.191, 9.752], [10.178, 8.206, 10.058], [2.738, 0.778, 11.716], [9.058, 6.115, 8.631], [2.788, 9.901, 10.85], [5.565, 9.463, 7.554], [1.804, 0.98, 8.678], [0.2, 5.733, 10.592], [3.583, 2.873, 5.899], [0.832, 9.074, 6.56], [9.388, 1.528, 10.106], [8.568, 6.41, 7.12], [1.948, 10.1, 9.481], [7.041, 9.083, 8.116], [3.903, 4.361, 8.196], [10.387, 7.516, 12.562], [1.005, 6.893, 8.233], [4.42, 4.039, 6.682], [9.868, 6.897, 6.231], [5.459, 7.749, 11.69], [6.766, 1.26, 11.838], [9.535, 0.22, 5.552], [8.294, 2.97, 8.181], [0.455, 2.086, 12.108], [4.303, 9.595, 10.426], [8.001, 0.454, 6.085], [0.483, 0.132, 6.287], [3.167, 1.306, 6.108], [6.786, 10.088, 5.347], [8.024, 4.979, 6.498], [2.954, 5.019, 11.781], [7.133, 5.841, 11.852], [8.089, 4.604, 12.269], [7.524, 7.674, 7.362], [7.779, 2.079, 5.906], [0.487, 0.898, 7.734], [6.848, 8.891, 9.699], [6.429, 10.188, 11.885], [7.997, 10.326, 7.614], [5.934, 3.531, 6.888], [3.774, 6.914, 6.318], [8.184, 2.577, 9.773], [1.919, 2.136, 11.374], [1.913, 8.744, 11.573], [7.532, 3.424, 6.83], [4.484, 5.353, 12.301], [3.947, 5.738, 9.069], [5.308, 9.598, 5.957], [4.627, 8.132, 5.606], [0.841, 7.464, 6.709], [4.285, 0.281, 5.54], [6.816, 1.802, 10.276], [0.628, 1.551, 17.535], [10.113, 10.106, 11.857], [9.692, 1.152, 11.666], [4.343, 5.45, 5.854], [10.36, 6.734, 9.38], [5.629, 6.181, 11.43], [8.297, 3.802, 10.857], [1.735, 5.603, 12.682], [2.786, 3.416, 11.809], [2.866, 5.656, 10.272], [5.598, 2.007, 12.667], [1.712, 0.873, 5.475], [0.224, 5.968, 12.205], [2.915, 9.377, 14.533], [3.771, 3.12, 22.646], [1.48, 8.372, 19.129], [4.362, 4.0, 15.363], [8.972, 8.366, 24.601], [8.969, 5.951, 17.351], [10.269, 3.115, 24.229], [2.357, 8.368, 23.128], [5.021, 3.116, 24.231], [6.492, 10.116, 22.839], [9.494, 0.281, 17.095], [2.647, 6.625, 19.045], [9.021, 6.615, 22.643], [9.315, 9.968, 20.462], [8.972, 1.368, 24.601], [10.268, 6.615, 24.229], [10.27, 10.115, 24.23], [7.606, 1.366, 23.125], [9.298, 6.632, 20.598], [2.634, 8.345, 20.944], [4.213, 3.054, 20.536], [0.066, 6.465, 18.604], [9.021, 10.115, 22.644], [3.723, 8.369, 24.604], [4.048, 6.565, 20.543], [10.437, 9.684, 18.569], [3.722, 4.872, 24.605], [2.356, 4.869, 23.129], [6.517, 8.346, 19.3], [5.398, 10.12, 18.992], [0.913, 4.866, 24.651], [3.722, 1.369, 24.604], [8.972, 4.867, 24.602], [1.244, 6.618, 22.84], [7.97, 1.439, 20.898], [9.022, 3.116, 22.643], [6.165, 8.365, 24.649], [10.487, 8.278, 20.651], [6.494, 3.115, 22.84], [6.491, 8.133, 14.305], [5.02, 10.115, 24.23], [7.875, 3.122, 16.759], [2.72, 4.751, 20.847], [6.164, 1.366, 24.652], [8.29, 1.419, 12.459], [1.243, 3.116, 22.842], [1.243, 10.118, 22.841], [7.607, 4.866, 23.126], [5.209, 1.308, 20.863], [2.356, 1.367, 23.13], [6.697, 4.925, 19.297], [7.127, 5.035, 17.164], [7.606, 8.366, 23.126], [4.01, 10.099, 20.573], [9.315, 1.98, 15.809], [5.468, 6.567, 19.059], [3.771, 10.117, 22.646], [5.02, 6.615, 24.229], [6.492, 6.615, 22.839], [3.772, 6.619, 22.645], [7.889, 4.891, 21.006], [5.941, 3.036, 19.023], [0.914, 8.366, 24.653], [1.801, 4.271, 17.234], [10.401, 1.175, 20.486], [9.445, 3.213, 20.531], [5.13, 8.362, 20.793], [10.469, 5.053, 20.834], [0.914, 1.365, 24.653], [8.666, 4.002, 18.79], [6.164, 4.865, 24.651], [0.698, 3.223, 19.51], [8.788, 7.33, 15.964], [6.668, 1.146, 19.377], [3.314, 2.87, 16.612], [7.996, 6.749, 19.011], [9.556, 5.048, 12.819], [2.697, 1.468, 21.017], [9.547, 4.473, 16.174], [3.314, 0.798, 16.586], [2.508, 10.162, 19.187], [2.229, 9.934, 15.965], [0.465, 10.186, 15.683], [2.18, 8.569, 17.133], [7.329, 8.427, 15.732], [5.717, 3.17, 14.22], [0.453, 3.081, 16.121], [7.393, 3.972, 13.585], [5.207, 4.807, 20.768], [7.954, 9.871, 18.968], [1.456, 5.003, 19.2], [3.283, 2.622, 18.7], [8.068, 10.048, 15.788], [7.861, 8.342, 21.009], [8.099, 1.578, 18.002], [1.561, 1.44, 19.311], [6.303, 8.248, 17.154], [6.411, 2.288, 15.814], [1.986, 2.588, 15.088]]}, "structure_after_r2SCAN": {"cell_angstrom": [10.5, 10.5, 30.0], "elements": "O Si O Si O O O O O O Si O Si O O O O Si O Si O O O Si O O Si O O O O Si Si Si O O Si O Si O O O O O O O Si Si Si O Si O Si Si O Si O O O O Si O Si Si O O O O O O Si O O Hf O O Hf Hf Hf Hf O Hf O O Hf O Hf Hf Hf Hf O Hf O O O Hf O O Hf Hf O O O O O O O O O O O Hf Hf O O O O O Hf O Hf Hf O Hf Hf O O O Hf O O O O O O O Hf O O O O O O O Sn Sn O O O O O O Mo O O Mo Sn Sn O O O Sn O O O O Sn O O O", "tags": "01110011101001001010010001100110000011100011000111010000011110111111101121121222211212222111122112211222212212121121222121121112222112111112121111111111111111111111111111", "positions_angstrom": [[3.092, 1.121, 7.713], [0.311, 8.645, 11.499], [5.389, 5.864, 9.828], [5.807, 9.029, 10.907], [2.183, 6.984, 5.922], [3.866, 6.94, 7.962], [1.745, 2.175, 9.763], [10.175, 8.187, 10.065], [2.811, 0.723, 11.671], [9.058, 6.115, 8.631], [2.826, 9.84, 10.811], [5.565, 9.463, 7.554], [1.804, 0.98, 8.678], [0.258, 5.726, 10.568], [3.583, 2.873, 5.899], [0.832, 9.074, 6.56], [9.48, 1.436, 10.07], [8.568, 6.41, 7.12], [1.975, 10.086, 9.458], [7.041, 9.083, 8.116], [3.903, 4.361, 8.196], [10.441, 7.477, 12.563], [1.005, 6.893, 8.233], [4.42, 4.039, 6.682], [9.868, 6.897, 6.231], [5.629, 7.673, 11.723], [6.834, 1.189, 11.749], [9.535, 0.22, 5.552], [8.294, 2.97, 8.181], [0.524, 2.018, 12.123], [4.324, 9.442, 10.421], [8.001, 0.454, 6.085], [0.483, 0.132, 6.287], [3.167, 1.306, 6.108], [6.786, 10.088, 5.347], [8.024, 4.979, 6.498], [3.023, 4.98, 11.771], [7.186, 5.65, 11.748], [8.223, 4.518, 12.223], [7.524, 7.674, 7.362], [7.779, 2.079, 5.906], [0.487, 0.898, 7.734], [6.88, 8.873, 9.693], [6.411, 10.15, 11.876], [7.997, 10.326, 7.614], [5.934, 3.531, 6.888], [3.774, 6.914, 6.318], [8.279, 2.495, 9.736], [1.986, 2.091, 11.374], [1.946, 8.693, 11.54], [7.532, 3.424, 6.83], [4.538, 5.319, 12.273], [3.947, 5.738, 9.069], [5.308, 9.598, 5.957], [4.627, 8.132, 5.606], [0.841, 7.464, 6.709], [4.285, 0.281, 5.54], [6.909, 1.706, 10.192], [1.377, 0.494, 17.269], [10.179, 10.058, 11.883], [9.765, 1.091, 11.641], [4.343, 5.45, 5.854], [10.365, 6.724, 9.373], [5.697, 6.108, 11.41], [8.454, 3.674, 10.851], [1.818, 5.587, 12.675], [2.829, 3.378, 11.817], [2.882, 5.621, 10.272], [5.747, 2.058, 12.563], [1.712, 0.873, 5.475], [0.316, 5.944, 12.18], [3.722, 8.233, 14.273], [4.57, 2.021, 22.374], [2.227, 7.275, 18.838], [5.02, 3.295, 15.699], [9.77, 7.267, 24.328], [9.699, 4.932, 17.023], [11.067, 2.016, 23.957], [3.156, 7.268, 22.856], [5.819, 2.017, 23.958], [7.291, 9.016, 22.566], [10.298, -0.795, 16.756], [3.372, 5.524, 18.794], [9.82, 5.516, 22.371], [10.078, 8.858, 20.197], [9.77, 0.269, 24.328], [11.067, 5.516, 23.956], [11.068, 9.015, 23.957], [8.404, 0.266, 22.853], [10.055, 5.543, 20.316], [3.412, 7.252, 20.661], [4.994, 1.952, 20.286], [0.788, 5.375, 18.32], [9.819, 9.015, 22.371], [4.521, 7.269, 24.332], [4.808, 5.467, 20.262], [11.147, 8.561, 18.24], [4.521, 3.773, 24.333], [3.155, 3.77, 22.857], [7.269, 7.244, 19.041], [6.13, 9.019, 18.719], [1.712, 3.767, 24.379], [4.521, 0.27, 24.331], [9.771, 3.768, 24.329], [2.042, 5.518, 22.568], [8.729, 0.387, 20.615], [9.821, 2.017, 22.37], [6.964, 7.266, 24.377], [11.258, 7.188, 20.364], [7.292, 2.016, 22.568], [7.134, 7.159, 14.054], [5.818, 9.016, 23.958], [8.64, 2.044, 16.472], [3.493, 3.654, 20.581], [6.963, 0.266, 24.379], [8.346, 1.333, 12.407], [2.042, 2.017, 22.569], [2.042, 9.018, 22.568], [8.405, 3.766, 22.853], [5.988, 0.2, 20.596], [3.154, 0.268, 22.857], [7.459, 3.818, 19.026], [7.904, 3.96, 16.894], [8.404, 7.267, 22.854], [4.763, 8.996, 20.293], [10.101, 0.924, 15.505], [6.22, 5.465, 18.786], [4.57, 9.018, 22.373], [5.818, 5.516, 23.957], [7.291, 5.516, 22.566], [4.571, 5.519, 22.373], [8.668, 3.8, 20.724], [6.688, 1.93, 18.756], [1.713, 7.267, 24.381], [2.477, 3.166, 17.06], [11.149, 0.051, 20.192], [10.192, 2.102, 20.264], [5.898, 7.264, 20.527], [11.232, 3.972, 20.562], [1.713, 0.266, 24.381], [9.377, 2.809, 18.52], [6.963, 3.765, 24.379], [1.47, 2.116, 19.325], [9.509, 6.293, 15.629], [7.426, 0.042, 19.093], [4.011, 1.801, 16.462], [8.746, 5.644, 18.73], [9.664, 5.011, 12.774], [3.468, 0.358, 20.754], [10.285, 3.415, 15.902], [4.051, -0.269, 16.29], [3.226, 9.068, 18.927], [3.024, 8.823, 15.682], [1.264, 9.105, 15.381], [2.96, 7.47, 16.859], [8.057, 7.411, 15.433], [6.245, 2.801, 14.289], [1.21, 2.048, 15.846], [7.66, 3.914, 13.614], [5.978, 3.708, 20.499], [8.668, 8.796, 18.78], [2.172, 3.916, 18.973], [4.035, 1.489, 18.477], [8.817, 9.017, 15.487], [8.638, 7.213, 20.741], [8.752, 0.411, 17.604], [2.312, 0.347, 19.054], [7.094, 7.194, 16.896], [7.128, 1.481, 15.408], [2.797, 1.639, 14.843]]}, "run_times": ["melt and quench of 2 cells with the learned potential PET-MAD, 64 runs (170 atoms): 3,435 to 5,877 s each on 4 vCPUs (AMD EPYC, Intel Xeon).", "r²SCAN relaxation, 128 runs (170 atoms): 149 to 1,060 s each on 16 vCPUs (AMD EPYC, Intel Xeon).", "HSE06 single point, 3 runs (170 atoms): 478 to 799 s each on 16 vCPUs (AMD EPYC, Intel Xeon)."]}